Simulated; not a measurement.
{"formula": "PrMn2O5", "space_group": "Pbam", "property": "magnetic ordering temperature, exchange couplings and magnons", "method": {"name": "r²SCAN+U (U = 1.7 eV on Mn) fit to collinear orders' energies, with a classical Monte Carlo", "program": "Our DFT code and UppASD 6.0.2", "known_error": "On oxides and fluorides with a U it was mostly too low, and came within a quarter of the measured ordering temperature for 7 of 9 in our first test but only 1 of 11 in a second, where it gave 0.1 to 2 times the measured one, and it was far too high for a ferromagnetic iodide."}, "notes": ["These values belong to the calculated collinear order, which may well not be the real one, and another order would have others.", "The couplings are from the energies of collinear orders, with the relaxed crystal held. 24 runs were made, in cells of up to 64 atoms. The k-meshes have 12 to 24 points.", "The model leaves out anisotropy, which can hold a collinear order against a small gain.", "The Curie–Weiss temperature is much rougher than an ordering temperature, and can have the wrong sign where couplings compete.", "A coupling's neighbours are the number of such pairs that an atom of its first site has, on average.", "With a U the couplings and magnons may still be too strong. Classical spins order too low, which can hide that in the temperature.", "An element's sites are numbered as they come in the structure.", "The remaining notes are on the crystal's structure and ground state.", "Pr is calculated as trivalent, with its 4f electrons held in the core, so their moment and levels are left out. Its PAW file is pslibrary's, regenerated with an added f projector that was set by agreement with VASP.", "Pr's filled 4f level can really lie above the anions' bands, and narrow the gap greatly.", "In our tests on oxides, the gap in r²SCAN with a U missed measured ones by 0.5 eV on average, and was about as often too wide as too narrow.", "r²SCAN+U can choose the wrong magnetic order, or give one to a crystal that really has none."], "caution": "Some of these results are doubtful; see the notes after them.", "values": {"neel_temperature_without_4f_moments_K": null, "mean_field_temperature_without_4f_moments_K": null, "curie_weiss_temperature_without_4f_moments_K": 28, "model_keeps_the_order": false, "magnon_bandwidth_meV": null, "mean_spins_with_what_they_induce_μB": {"Mn1": 3.0, "Mn2": 4.0}, "chief_couplings": [{"pair": "Mn1–Mn1", "distance_Å": 2.77, "neighbours": 1, "spins": "parallel", "J_meV": 4.4}, {"pair": "Mn1–Mn1", "distance_Å": 2.97, "neighbours": 1, "spins": "parallel", "J_meV": 3.5}, {"pair": "Mn1–Mn1", "distance_Å": 5.74, "neighbours": 2, "spins": "parallel", "J_meV": -1.4}, {"pair": "Mn2–Mn2", "distance_Å": 2.92, "neighbours": 1, "spins": "opposed", "J_meV": -14.9}, {"pair": "Mn2–Mn2", "distance_Å": 4.18, "neighbours": 2, "spins": "half opposed", "J_meV": 0.5}, {"pair": "Mn1–Mn2", "distance_Å": 3.42, "neighbours": 2, "spins": "parallel", "J_meV": 4.6}, {"pair": "Mn1–Mn2", "distance_Å": 3.65, "neighbours": 2, "spins": "half opposed", "J_meV": 2.8}]}, "structure": {"cell": {"a": 7.588, "b": 8.686, "c": 5.739}, "sites": [["Pr", "4g", 0.1427, 0.3273, 0], ["Mn", "4e", 0, 0, 0.2584], ["Mn", "4h", 0.0889, 0.6489, 0.5], ["O", "4f", 0, 0.5, 0.2796], ["O", "4g", 0.1549, 0.0505, 0], ["O", "4h", 0.1513, 0.0617, 0.5], ["O", "8i", 0.0961, 0.7944, 0.251]], "relaxed_in": "r²SCAN+U (U = 1.7 eV on Mn)", "starting_structure": "a measured one from the Crystallography Open Database"}, "ground_state": {"method": "r²SCAN+U", "program": "our DFT code", "energy_above_hull_meV_per_atom": 0, "magnetic_order_without_4f_moments": "antiferromagnetic"}, "notes_on_the_results": {"notes": ["They are fitted to E = −Σ J e·e over pairs of unit vectors, so a positive J favours parallel spins. There are 16 couplings, out to 6.4 Å, which take in those of longer bonds. Of the couplings, 9 are too small to tell from none, and taken as none. The fit misses the energies by 0.33 meV per spin, where those energies span 19 meV per spin. With only 7 of the couplings it misses by 0.57, so the others may be standing in for something else, and the results are rough. The 4f spins of Pr are left out, since those electrons are held in the core. So these results are for the other spins alone. In the real crystal the 4f spins couple to those, which can change the order, its temperature and its magnons, most where the other spins' own couplings are weak.", "All of one atom's couplings add up to: Mn1 +14.2, Mn2 +24.1 meV. In such a sum each counts as positive where it favours this order. In the model, parallel spins lie 4.4 meV per spin above this order, with the structure held.", "Cooled in UppASD, the model ends in a spiral or canted state, 0.81 meV per spin below this order. That gain is 7.8% of the cooled state's energy. In that state the Mn1–Mn2 pairs at 3.42 Å that are parallel in this order have a mean cosine of +0.85, and the Mn1–Mn2 pairs at 3.65 Å that are opposed in this order have a mean cosine of +0.52.", "In a classical Monte Carlo (UppASD) the cooled state orders at 20 K, against 84 K in mean field. Since that state isn't the collinear order that was calculated, neither of its temperatures is given as a value.", "With the same couplings, quantum spins that all had one S would have mean-field and Curie–Weiss temperatures (S + 1)/S times as large as these classical ones. But the model's moments differ in size, and if the real spins do too, no such factor holds."]}, "run_times": {"this_property": ["Our DFT code, r²SCAN+U single point, 21 runs (spin-polarised): from 18 s (32 atoms, 24 k-points) to 49 s (64 atoms, 18 k-points) on 16 vCPUs (AMD EPYC), summing to 14 min.", "Our DFT code, r²SCAN+U single point, 3 runs (32 atoms, 24 k-points, spin-polarised): 49 to 59 s each on 4 vCPUs (AMD EPYC), summing to 2.6 min.", "UppASD, classical Heisenberg Monte Carlo temperature scan with the model's ground state (16 spins and 60 couplings per cell, supercells of some thousands of spins): 47 s on 16 vCPUs (AMD EPYC).", "Together these used 4.0 vCPU-hours."]}}